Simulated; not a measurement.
{"material": "amorphous Si₀.₆Hf₀.₄O₂ on monolayer WS₂", "family": "amorphous insulators on monolayer channels", "design": {"channel": "WS2", "host": "Si", "guest": "Hf", "share": 0.4, "nitrogen": 0}, "what": "one periodic stack of amorphous Si₀.₆Hf₀.₄O₂ and monolayer WS₂, with two interfaces", "formula": "Hf16W12H8O84S24Si24", "method": "A stack is periodic, with one perfect trigonal prismatic sheet of 12 formula units between the two faces of a film of the insulator. The film was melted and quenched alone by the learned potential PET-MAD, with every mass set to 25 u, and four hydrogens on each face, which extra anions balance (two H₂O in an oxide). Restraints kept it within 21 Å, the anions apart, and each hydrogen on an anion near its face. That potential, with D3's dispersion, laid the sheet on the film and set the stack's height. Then r²SCAN+rVV10 relaxed its atoms for up to about eight steps at Γ, and r²SCAN at one other k-point lined up the sheet and the film's middle by the potentials at their atoms. The insulator's edges are medians over 6 cells of the glass alone, which PET-MAD quenched and r²SCAN relaxed. They are from PBE0 with 1/ε∞ of exact exchange, in one snapshot of PET-MAD's zero-point and 300 K vibrations. The sheet is cut from the 2H crystal, as r²SCAN+rVV10 relaxes that. Its edges are the free sheet's in HSE06, each moved as spin–orbit coupling moves r²SCAN's. The code is our DFT code, but for the crystal, the spin–orbit shifts and the glass's ε∞, which are VASP's.", "check_against_measurements": {"summary": "This method failed its check, against 20 barriers for holes by photoemission on MoS₂ and WS₂ of one or more layers. A change of insulator was 1.31 eV off (root mean square), where 0.5 was allowed and predicting no change gives 1.28. The values were 1.0 eV off, and the worst, one each of TiO₂ and ZnO, 2.5 eV. Three changes of channel on silica were 0.95 eV off, against 0.57. Six conduction edges by internal photoemission were from 0.4 eV too low to 1.4 eV too high. These figures are from before hydrogen was tethered to the anions in the melt. The channel's gap, which the barrier for electrons subtracts, is unchecked, as are the density, the permittivity and the bonds.", "properties": {}}, "caveats": ["The barriers rest on the dipoles of the film's faces, which the potential and the assumed amount of hydrogen set, and the standard errors leave that out. The potential feels no long-range field, and nothing keeps a film unpolarised. So a stack's barriers are for the film's middle, between faces whose own can differ by 2 eV. An insulator that is grown on a sheet may meet it quite differently, and its screening of the sheet's gap isn't included.", "A stack has a gap if r²SCAN gives it over 0.3 eV at its one k-point. The others are averaged in, and the mean is unsound if they are the majority.", "By our own rule, a cell is partly crystallised if its cations' strongest Bragg peak is over half a perfect crystal's. Glassy ones have 0.15 to 0.4 of it, and some lie between.", "The hybrid's gaps of these glasses can miss those of real films by about 2 eV either way. Silica's is 9.9 eV against a measured 8.9 (Afanas'ev and Stesmans, 2000).", "The quick quench leaves defects in some films, such as molecules of water, or silicon with under four anions."], "against_photoemission": "This very pair wasn't compared. In the check's SiO₂ on monolayer WS₂, the barrier for holes is 0.97 eV above one group's measured value. In the check's SiO₂ on multilayer WS₂, the insulator's conduction edge over the channel's valence edge is 0.59 eV above one group's measured value, and the barrier for holes is 0.85 eV above one group's measured value. This design may miss by another amount.", "this_stack": {"electron_barrier_ev": 1.849, "hole_barrier_ev": 4.041, "r2scan_gap_at_one_k_point_ev": 2.485}, "mean_of_all_stacks": {"electron_barrier_ev": 1.982, "hole_barrier_ev": 3.908, "percent_with_a_gap": 100.0}, "partly_crystallised": false, "strongest_bragg_peak_of_the_cations": 0.259, "closest_pair_across_without_hydrogen": {"atoms": "S–O", "angstrom": 2.89}, "hydrogens_on_no_anion": 0, "oxygens_with_two_or_more_hydrogens": 0, "silicons_with_under_four_anions": 0, "quench_ps": 13.8, "structure_from_learned_potential": {"lattice_angstrom": [[10.97, 0.0, 0.0], [-5.485, 9.5, 0.0], [0.0, 0.0, 27.148]], "sites_fractional": [["W", 0.1818, 0.6867, 0.0429], ["S", 0.8475, 0.3523, 0.9842], ["S", 0.8501, 0.3554, 0.098], ["W", 0.3483, 0.0195, 0.0436], ["S", 0.0163, 0.6882, 0.9851], ["S", 0.0136, 0.6855, 0.1], ["W", 0.1813, 0.1861, 0.0429], ["S", 0.8483, 0.8525, 0.9853], ["S", 0.8474, 0.8526, 0.1002], ["W", 0.3482, 0.5197, 0.0426], ["S", 0.0149, 0.1852, 0.985], ["S", 0.0141, 0.1873, 0.0999], ["W", 0.5146, 0.8531, 0.0435], ["S", 0.1823, 0.5206, 0.9849], ["S", 0.1806, 0.5185, 0.0999], ["W", 0.5147, 0.3529, 0.0425], ["S", 0.1824, 0.0197, 0.9861], ["S", 0.1813, 0.0201, 0.1008], ["W", 0.6811, 0.6862, 0.0426], ["S", 0.3477, 0.3527, 0.9852], ["S", 0.3485, 0.3533, 0.1001], ["W", 0.8474, 0.0193, 0.0427], ["S", 0.5143, 0.6869, 0.9856], ["S", 0.5147, 0.6854, 0.1005], ["W", 0.6814, 0.186, 0.0425], ["S", 0.3486, 0.8537, 0.9859], ["S", 0.3479, 0.853, 0.1012], ["W", 0.8488, 0.5205, 0.0415], ["S", 0.5139, 0.1853, 0.9854], ["S", 0.5163, 0.188, 0.1002], ["W", 0.0151, 0.8531, 0.043], ["S", 0.6808, 0.5196, 0.9847], ["S", 0.6823, 0.5194, 0.0995], ["W", 0.0151, 0.353, 0.0417], ["S", 0.6805, 0.0187, 0.9853], ["S", 0.682, 0.0213, 0.1005], ["O", 0.8372, 0.2939, 0.4271], ["O", 0.0874, 0.1679, 0.3572], ["O", 0.6875, 0.8016, 0.6531], ["O", 0.347, 0.377, 0.6112], ["Si", 0.9341, 0.3694, 0.6559], ["O", 0.4714, 0.6442, 0.5684], ["O", 0.5343, 0.4228, 0.7381], ["O", 0.8032, 0.7491, 0.4598], ["Hf", 0.6785, 0.7906, 0.4132], ["Hf", 0.5339, 0.5137, 0.813], ["Si", 0.8424, 0.6585, 0.7923], ["O", 0.5974, 0.4522, 0.4384], ["Hf", 0.2296, 0.9958, 0.7124], ["Si", 0.1787, 0.2563, 0.4051], ["O", 0.1354, 0.3714, 0.4219], ["O", 0.1361, 0.4435, 0.5591], ["O", 0.091, 0.875, 0.4318], ["O", 0.5754, 0.3974, 0.3423], ["O", 0.9327, 0.2553, 0.6919], ["O", 0.3431, 0.3518, 0.8319], ["O", 0.4986, 0.5694, 0.2788], ["O", 0.8503, 0.4357, 0.6865], ["O", 0.547, 0.5793, 0.8811], ["O", 0.9582, 0.8077, 0.8168], ["O", 0.8036, 0.6568, 0.2749], ["Si", 0.4298, 0.0217, 0.387], ["Si", 0.4206, 0.92, 0.6304], ["O", 0.8873, 0.3046, 0.6016], ["O", 0.7098, 0.8219, 0.5392], ["O", 0.6691, 0.9481, 0.4415], ["O", 0.4215, 0.235, 0.5482], ["Si", 0.9939, 0.292, 0.5621], ["Si", 0.638, 0.8945, 0.6846], ["O", 0.9057, 0.715, 0.3636], ["O", 0.1459, 0.5165, 0.8328], ["O", 0.9043, 0.2338, 0.5116], ["Hf", 0.3692, 0.3796, 0.6907], ["O", 0.3635, 0.9344, 0.3373], ["Hf", 0.286, 0.5587, 0.608], ["O", 0.7007, 0.2604, 0.2869], ["Si", 0.323, 0.0684, 0.5552], ["Si", 0.0386, 0.0341, 0.5786], ["O", 0.6007, 0.8102, 0.3373], ["O", 0.5978, 0.4902, 0.5551], ["Hf", 0.8841, 0.8348, 0.6845], ["Si", 0.8487, 0.8228, 0.5133], ["Hf", 0.6828, 0.6702, 0.5991], ["O", 0.3356, 0.7908, 0.2465], ["Si", 0.012, 0.7226, 0.4067], ["O", 0.0758, 0.7663, 0.2889], ["O", 0.3092, 0.183, 0.6868], ["O", 0.0069, 0.206, 0.8042], ["O", 0.5644, 0.3261, 0.6327], ["O", 0.8324, 0.6545, 0.7315], ["Hf", 0.028, 0.4671, 0.4083], ["O", 0.3376, 0.0898, 0.4067], ["O", 0.0698, 0.8059, 0.6853], ["O", 0.8455, 0.6931, 0.5432], ["Hf", 0.6228, 0.4855, 0.2773], ["O", 0.9323, 0.5162, 0.8779], ["O", 0.9571, 0.9285, 0.3029], ["O", 0.6965, 0.7173, 0.7891], ["Si", 0.6455, 0.2369, 0.2304], ["O", 0.0856, 0.5179, 0.6535], ["O", 0.1583, 0.0006, 0.8737], ["O", 0.5333, 0.5952, 0.3749], ["O", 0.1622, 0.1453, 0.4484], ["O", 0.9291, 0.5873, 0.4442], ["O", 0.0378, 0.0039, 0.7192], ["Si", 0.5481, 0.9636, 0.4697], ["O", 0.4188, 0.9173, 0.4321], ["Si", 0.473, 0.6432, 0.3255], ["O", 0.1246, 0.6786, 0.3833], ["O", 0.5599, 0.5446, 0.6547], ["O", 0.984, 0.9723, 0.5224], ["O", 0.9577, 0.4062, 0.3443], ["O", 0.7784, 0.3831, 0.5103], ["O", 0.1876, 0.0429, 0.5875], ["O", 0.9325, 0.922, 0.6176], ["Si", 0.9391, 0.7713, 0.306], ["O", 0.5913, 0.1332, 0.3787], ["Si", 0.128, 0.8862, 0.8308], ["O", 0.7841, 0.9729, 0.7169], ["O", 0.8304, 0.0842, 0.3233], ["O", 0.5286, 0.0789, 0.2155], ["Si", 0.4787, 0.357, 0.5893], ["O", 0.9754, 0.597, 0.7848], ["Hf", 0.0422, 0.6261, 0.7095], ["O", 0.1552, 0.7616, 0.851], ["Si", 0.5389, 0.7429, 0.5204], ["O", 0.3602, 0.951, 0.6794], ["O", 0.5081, 0.8025, 0.7219], ["O", 0.4917, 0.8599, 0.5173], ["Hf", 0.197, 0.3808, 0.8048], ["O", 0.8649, 0.9344, 0.3897], ["O", 0.0383, 0.18, 0.5822], ["O", 0.3352, 0.5544, 0.6803], ["Hf", 0.7405, 0.5287, 0.4911], ["O", 0.5317, 0.6736, 0.4686], ["O", 0.2259, 0.9632, 0.7837], ["Si", 0.5096, 0.4342, 0.3892], ["O", 0.4071, 0.0047, 0.5834], ["Si", 0.9376, 0.0303, 0.3426], ["O", 0.5864, 0.9693, 0.6446], ["O", 0.818, 0.6473, 0.6415], ["O", 0.3865, 0.5649, 0.7735], ["O", 0.7245, 0.5192, 0.8203], ["O", 0.7772, 0.27, 0.1943], ["O", 0.3219, 0.6258, 0.3316], ["Hf", 0.6815, 0.4733, 0.6836], ["O", 0.6241, 0.1241, 0.4887], ["Hf", 0.2408, 0.7517, 0.3102], ["O", 0.3429, 0.3408, 0.3899], ["Si", 0.2146, 0.0303, 0.4481], ["O", 0.1885, 0.3147, 0.7333], ["O", 0.2269, 0.6697, 0.7368], ["Hf", 0.7758, 0.2218, 0.3461], ["O", 0.3318, 0.7538, 0.6165], ["Si", 0.3644, 0.6542, 0.7293], ["Hf", 0.98, 0.1467, 0.7364], ["Si", 0.783, 0.2538, 0.4845], ["O", 0.5944, 0.3535, 0.2241], ["Si", 0.0572, 0.5945, 0.8377], ["O", 0.2705, 0.007, 0.5004], ["H", 0.8538, 0.3654, 0.1944], ["H", 0.4649, 0.0058, 0.2378], ["H", 0.6484, 0.8945, 0.3173], ["H", 0.3329, 0.7723, 0.2119], ["H", 0.2134, 0.0981, 0.8643], ["H", 0.6991, 0.797, 0.8051], ["H", 0.8397, 0.4947, 0.8663], ["H", 0.6326, 0.6399, 0.8983]]}, "structure_after_r2scan": {"lattice_angstrom": [[10.97, 0.0, 0.0], [-5.485, 9.5, 0.0], [0.0, 0.0, 27.148]], "sites_fractional": [["W", 0.2341, 0.7449, 0.0376], ["S", 0.8999, 0.4093, 0.9813], ["S", 0.9014, 0.4123, 0.0958], ["W", 0.4007, 0.0783, 0.038], ["S", 0.0673, 0.7449, 0.9798], ["S", 0.0679, 0.7453, 0.0955], ["W", 0.2346, 0.2452, 0.0381], ["S", 0.9014, 0.9119, 0.9798], ["S", 0.901, 0.9114, 0.0955], ["W", 0.401, 0.5782, 0.0376], ["S", 0.0679, 0.2452, 0.9802], ["S", 0.0672, 0.2443, 0.0958], ["W", 0.5676, 0.9116, 0.0376], ["S", 0.2335, 0.5777, 0.9799], ["S", 0.2351, 0.5791, 0.0956], ["W", 0.5675, 0.4116, 0.0377], ["S", 0.235, 0.0795, 0.9804], ["S", 0.2342, 0.0781, 0.0959], ["W", 0.7347, 0.7449, 0.0376], ["S", 0.4007, 0.4113, 0.9799], ["S", 0.4015, 0.4123, 0.0957], ["W", 0.9006, 0.078, 0.0378], ["S", 0.568, 0.7449, 0.9798], ["S", 0.5679, 0.7449, 0.0953], ["W", 0.7334, 0.2439, 0.0386], ["S", 0.4007, 0.9119, 0.9799], ["S", 0.4007, 0.9111, 0.0955], ["W", 0.9011, 0.5784, 0.0378], ["S", 0.5679, 0.2447, 0.9802], ["S", 0.5662, 0.2449, 0.0956], ["W", 0.0679, 0.9119, 0.0377], ["S", 0.7347, 0.5779, 0.9797], ["S", 0.7342, 0.5783, 0.0955], ["W", 0.068, 0.4115, 0.0382], ["S", 0.7342, 0.0788, 0.9801], ["S", 0.7336, 0.0767, 0.0958], ["O", 0.8222, 0.28, 0.4287], ["O", 0.0676, 0.1525, 0.36], ["O", 0.6783, 0.7834, 0.6647], ["O", 0.3307, 0.3648, 0.6136], ["Si", 0.9268, 0.3483, 0.6534], ["O", 0.4631, 0.635, 0.5735], ["O", 0.5266, 0.4048, 0.738], ["O", 0.7853, 0.7303, 0.4623], ["Hf", 0.6604, 0.7735, 0.4163], ["Hf", 0.5289, 0.5028, 0.8094], ["Si", 0.848, 0.6277, 0.7921], ["O", 0.5796, 0.4354, 0.4402], ["Hf", 0.2146, 0.9789, 0.7117], ["Si", 0.1606, 0.2422, 0.4074], ["O", 0.1186, 0.3593, 0.4227], ["O", 0.1244, 0.4146, 0.5597], ["O", 0.0702, 0.8597, 0.4344], ["O", 0.5612, 0.3902, 0.3431], ["O", 0.9549, 0.2478, 0.687], ["O", 0.3525, 0.3441, 0.8345], ["O", 0.4729, 0.5598, 0.2818], ["O", 0.8334, 0.3989, 0.685], ["O", 0.5671, 0.6407, 0.8595], ["O", 0.9625, 0.7826, 0.8135], ["O", 0.7821, 0.6447, 0.2774], ["Si", 0.4129, 0.01, 0.3909], ["Si", 0.405, 0.9019, 0.63], ["O", 0.8726, 0.2816, 0.6], ["O", 0.6986, 0.8083, 0.542], ["O", 0.6524, 0.9312, 0.4444], ["O", 0.3924, 0.2189, 0.5499], ["Si", 0.9799, 0.2646, 0.5621], ["Si", 0.6238, 0.8841, 0.6893], ["O", 0.8834, 0.7003, 0.3661], ["O", 0.1453, 0.4947, 0.8354], ["O", 0.8903, 0.2117, 0.5114], ["Hf", 0.3572, 0.3653, 0.6929], ["O", 0.3469, 0.9217, 0.3413], ["Hf", 0.2693, 0.5415, 0.6089], ["O", 0.6761, 0.2253, 0.2843], ["Si", 0.3021, 0.0513, 0.5585], ["Si", 0.0152, 0.0019, 0.5843], ["O", 0.5774, 0.7959, 0.3418], ["O", 0.5827, 0.477, 0.5577], ["Hf", 0.8626, 0.7946, 0.6953], ["Si", 0.834, 0.8029, 0.5157], ["Hf", 0.6758, 0.6628, 0.604], ["O", 0.3202, 0.7824, 0.2505], ["Si", 0.9901, 0.7075, 0.409], ["O", 0.057, 0.756, 0.292], ["O", 0.2919, 0.1675, 0.6875], ["O", 0.0017, 0.1858, 0.8065], ["O", 0.5423, 0.3005, 0.6317], ["O", 0.8331, 0.6024, 0.7313], ["Hf", 0.0091, 0.4532, 0.4084], ["O", 0.3181, 0.0747, 0.4108], ["O", 0.0551, 0.7825, 0.69], ["O", 0.8289, 0.673, 0.5458], ["Hf", 0.5979, 0.4778, 0.2782], ["O", 0.9439, 0.5187, 0.882], ["O", 0.9351, 0.9147, 0.3057], ["O", 0.7387, 0.7261, 0.7667], ["Si", 0.6119, 0.2168, 0.2295], ["O", 0.0721, 0.5034, 0.6503], ["O", 0.1498, 0.9735, 0.874], ["O", 0.5112, 0.5799, 0.3782], ["O", 0.1423, 0.1316, 0.4512], ["O", 0.9081, 0.5705, 0.4456], ["O", 0.0157, 0.981, 0.7197], ["Si", 0.5338, 0.9497, 0.473], ["O", 0.4041, 0.9054, 0.4357], ["Si", 0.4488, 0.6299, 0.3298], ["O", 0.1035, 0.6659, 0.3849], ["O", 0.5492, 0.5232, 0.6554], ["O", 0.9715, 0.9485, 0.5265], ["O", 0.9339, 0.3932, 0.3448], ["O", 0.7669, 0.3685, 0.5124], ["O", 0.1673, 0.0157, 0.5937], ["O", 0.9046, 0.8851, 0.6217], ["Si", 0.9179, 0.7579, 0.3085], ["O", 0.5731, 0.1259, 0.3819], ["Si", 0.1312, 0.8686, 0.8292], ["O", 0.7577, 0.9892, 0.7227], ["O", 0.8087, 0.0683, 0.328], ["O", 0.4791, 0.0657, 0.2161], ["Si", 0.4602, 0.3432, 0.5904], ["O", 0.9691, 0.563, 0.7877], ["Hf", 0.0256, 0.5975, 0.7095], ["O", 0.1671, 0.7475, 0.8463], ["Si", 0.527, 0.7299, 0.5246], ["O", 0.347, 0.9361, 0.6793], ["O", 0.4894, 0.7891, 0.7248], ["O", 0.4796, 0.8466, 0.5208], ["Hf", 0.1928, 0.3567, 0.8084], ["O", 0.8471, 0.9183, 0.3935], ["O", 0.0146, 0.1485, 0.5852], ["O", 0.3245, 0.5414, 0.6802], ["Hf", 0.7208, 0.5094, 0.4941], ["O", 0.517, 0.6584, 0.4728], ["O", 0.2265, 0.9564, 0.7828], ["Si", 0.4918, 0.4195, 0.391], ["O", 0.3946, 0.9927, 0.5842], ["Si", 0.9169, 0.015, 0.3464], ["O", 0.5683, 0.9419, 0.6439], ["O", 0.8031, 0.6217, 0.6444], ["O", 0.3789, 0.5435, 0.7712], ["O", 0.7169, 0.5098, 0.8223], ["O", 0.7333, 0.2488, 0.189], ["O", 0.2981, 0.613, 0.3371], ["Hf", 0.6666, 0.4414, 0.6821], ["O", 0.611, 0.1107, 0.4913], ["Hf", 0.2216, 0.7417, 0.3135], ["O", 0.3248, 0.3237, 0.3914], ["Si", 0.1931, 0.0151, 0.4515], ["O", 0.1815, 0.2976, 0.7372], ["O", 0.2096, 0.6446, 0.7384], ["Hf", 0.7533, 0.2081, 0.346], ["O", 0.3106, 0.7368, 0.6154], ["Si", 0.3508, 0.6368, 0.7302], ["Hf", 0.9662, 0.1289, 0.7379], ["Si", 0.7708, 0.2386, 0.4861], ["O", 0.5691, 0.3403, 0.228], ["Si", 0.0626, 0.5788, 0.8393], ["O", 0.2465, 0.9891, 0.5039], ["H", 0.8077, 0.3437, 0.1837], ["H", 0.4358, 0.9833, 0.2372], ["H", 0.6227, 0.881, 0.322], ["H", 0.3172, 0.7606, 0.216], ["H", 0.2214, 0.0707, 0.8705], ["H", 0.7437, 0.798, 0.7885], ["H", 0.8474, 0.4885, 0.873], ["H", 0.5951, 0.6805, 0.8918]]}, "definitions": "The barrier for holes is the channel's valence edge less the insulator's, and that for electrons is the insulator's conduction edge less the channel's. By our own rule, the glass's valence edge passes over one filled level for every 20 anions, which in oxides usually puts it 0.2 to 0.7 eV under the highest, and with nitrogen can put it further. Its conduction edge passes over up to as many empty levels that are spread over fewer than ten atoms.", "run_times": ["r²SCAN and HSE06 on the channel in our DFT code, 2 runs (3 to 12 atoms): 22 to 28 s each on 16 vCPUs (AMD EPYC, Intel Xeon).", "melt, quench and vibrations of the glass with PET-MAD, 6 runs (105 atoms): 2,410 to 2,754 s each on 4 vCPUs (AMD EPYC).", "r²SCAN relaxation of the glass in our DFT code, 6 runs (105 atoms): 123 to 707 s each on 16 vCPUs (AMD EPYC, Intel Xeon).", "levels of the glass in our DFT code, once with HSE06 and twice with dielectric-dependent PBE0, 6 runs (105 atoms): 325 to 522 s each on 16 vCPUs (AMD EPYC).", "melt and quench of the film with PET-MAD, 16 runs (132 atoms): 745 to 2,670 s each on 4 vCPUs (AMD EPYC, Intel Xeon).", "relaxation of the sheet on the film with PET-MAD and D3, 16 runs (168 atoms): 366 to 956 s each on 4 vCPUs (AMD EPYC, Intel Xeon).", "r²SCAN+rVV10 relaxation of the stack in our DFT code, 16 runs (168 atoms): 78 to 329 s each on 16 vCPUs (AMD EPYC, Intel Xeon)."]}